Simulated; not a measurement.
{"formula": "Y2GeTaN5", "space_group": "Cmc2_1", "property": "refractive index and optical absorption", "method": {"name": "r²SCAN by independent particles, moved to HSE06's gap, without excitons, local fields, phonons or spin–orbit coupling", "program": "dft", "known_error": "In our tests on 54 crystals with direct gaps over 1.2 eV, it missed the refractive index measured below the gap by 3% on average, while Abbe numbers were about a quarter too high, and absorption near the edge was often only half the measured."}, "notes": ["The onsets share the error of HSE06's gap. In our tests on 150 semiconductors to which it gave 1 to 4 eV, HSE06 missed the measured gap by 0.3 eV on average, and was up to about 1 eV too narrow in ionic ones.", "Coordinates of k are in the reciprocal axes of the conventional cell."], "caution": "Some of these results are doubtful; see the notes after them.", "values": {"refractive_index_at_long_wavelengths": 2.81, "electronic_permittivity": 7.89, "refractive_index_at_589_nm": 3.04, "refractive_index_at_589_nm_by_polarisation": {"along a": 3.19, "along b": 3.0, "along c": 2.94}, "birefringence_at_long_wavelengths": 0.256, "birefringence_at_589_nm": 0.246, "abbe_number": null, "onset_of_direct_absorption_at_1_per_μm_eV": 1.71, "onset_above_band_gap_eV": 0.57, "onset_of_direct_absorption_at_10_per_μm_eV": 2.73, "direct_absorption_at_589_nm_per_μm": 4.7, "efficiency_of_an_ideal_solar_cell_0.5_μm_thick_by_direct_absorption_percent": 19.1}, "structure": {"cell": {"a": 3.16, "b": 13.604, "c": 10.119}, "sites": [["Y", "4a", 0, 0.1177, 0], ["Y", "4a", 0, 0.1297, 0.4322], ["Ge", "4a", 0, 0.4918, 0.2387], ["Ta", "4a", 0, 0.2249, 0.7072], ["N", "4a", 0, 0.0587, 0.6672], ["N", "4a", 0, 0.2854, 0.0694], ["N", "4a", 0, 0.2959, 0.342], ["N", "4a", 0, 0.3705, 0.7017], ["N", "4a", 0, 0.4998, 0.4209]], "relaxed_in": "r²SCAN", "starting_structure": "a calculated one from the Alexandria database"}, "ground_state": {"method": "r²SCAN", "program": "dft", "energy_above_hull_meV_per_atom": 0, "magnetic_order": "none"}, "notes_on_the_results": {"notes": ["Every transition is moved up by 0.53 eV, which makes the least direct gap 1.44 eV, as in HSE06. The band gap in HSE06 is 1.14 eV, and without phonons nothing is absorbed between the two.", "The transition across r²SCAN's least direct gap, at a point near k = (0, 0.53, 0), is forbidden or nearly so: its Kane energy 2|p|²/m is under 0.01 eV. The first transition at that point whose mean Kane energy is 1 eV or more lies 1.27 eV higher.", "Some polarisation reaches 1 per μm at 1.68 eV, and at 1.90 eV all of them do, a spread of 0.21 eV. By axis, it is first reached at 1.71 eV along a, 1.90 eV along b and 1.68 eV along c.", "Up to 8 eV, the mean ε₂, smoothed, has a peak of 7.2 at 4.9 eV.", "Light of 589 nm lies above the direct gap, so the index there is the real part of a complex one, which we haven't tested and which can change fast with the wavelength. The mean index rises by 0.0273 from 656 to 486 nm, for an Abbe number of 74.9, which doesn't count, since the crystal absorbs at or near those wavelengths.", "Sunlight (AM1.5G) offers 42.8 mA/cm² above the band gap of 1.14 eV, of which a film 500 nm thick on a mirror, with no reflection at its front, absorbs 24.8 by direct transitions. With only the radiative loss of a perfect absorber with that gap, a film's efficiency would be 19.1%. With so indirect a gap a real film also absorbs with a phonon's help, as silicon does, and could be far more efficient.", "The remaining notes are on the crystal's structure and ground state.", "At its size, the gap in r²SCAN is typically 20 to 40% too narrow, by our tests, and can be under half the real one."]}, "run_times": {"this_property": ["HSE06 single point with band energies (18 atoms, 80 k-points, bands at 1 k-point): 49 s on 16 vCPUs (AMD EPYC).", "r²SCAN single point with independent-particle optics, 2 runs (18 atoms, 180 k-points): 69 s (1 k-point for the optics, 53 empty bands) and 15 min (80 empty bands) on 4 vCPUs (AMD EPYC).", "Together these used 78 vCPU-minutes."]}}